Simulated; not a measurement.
{"formula": "Au4AlP10", "space_group": "R3m", "property": "electric field gradients and quadrupole couplings", "method": {"name": "r²SCAN", "program": "dft", "known_error": "These runs use's own PAW data, which differ from the ground state's."}, "notes": ["The gradients are for atoms at rest. Vzz is the tensor's principal value of largest size. A coupling is the size of eQVzz/h, for the isotope's tabulated quadrupole moment Q (Stone, IAEA, INDC(NDS)-0833, 2021). A site's number counts its element's sites in the structure's order.", "Spin–orbit coupling is left out, which can move the gradients at and beside Au. In our tests it moved some heavy elements' by next to nothing, and Bi's in Bi₂Se₃ by over half.", "At Al, P1, P2, P3 and P4, a coarser mesh of k-points may change the gradient by up to a quarter, or by 0.04 × 10²¹ V/m² where it is small."], "caution": "Some of these results are doubtful; see the notes after them.", "structure": {"cell": {"a": 7.303, "c": 18.31}, "sites": [["Au", "3a", 0, 0, 0], ["Au", "9b", 0.1273, 0.8727, 0.4696], ["Al", "3a", 0, 0, 0.5861], ["P", "3a", 0, 0, 0.1285], ["P", "9b", 0.1637, 0.8363, 0.3285], ["P", "9b", 0.1693, 0.8307, 0.8335], ["P", "9b", 0.1739, 0.8261, 0.953]], "relaxed_in": "r²SCAN", "starting_structure": "a guess, made by putting other elements into another crystal's structure, and relaxing or resizing it with learned potentials"}, "values": {"sites": {"Au1": {"Vzz_1e21_V_per_m2": -2.16, "asymmetry": 0.0, "Vzz_axis": "along c (towards a neighbouring P)", "isotope": "197Au", "quadrupole_coupling_size_MHz": 28.6, "highest_NQR_line_MHz": 14.3}, "Au2": {"Vzz_1e21_V_per_m2": -12.5, "asymmetry": 0.52, "Vzz_axis": "at 54° to its shortest bond (to P)", "isotope": "197Au", "quadrupole_coupling_size_MHz": 166, "highest_NQR_line_MHz": 86.6}, "Al": {"Vzz_1e21_V_per_m2": -1.71, "asymmetry": 0.0, "isotope": "27Al", "quadrupole_coupling_size_MHz": 6.06, "highest_NQR_line_MHz": 1.82}, "P1": {"Vzz_1e21_V_per_m2": -6.26, "asymmetry": 0.0}, "P2": {"Vzz_1e21_V_per_m2": -8.45, "asymmetry": 0.79}, "P3": {"Vzz_1e21_V_per_m2": 4.94, "asymmetry": 0.85}, "P4": {"Vzz_1e21_V_per_m2": -6.67, "asymmetry": 0.05}}}, "ground_state": {"method": "r²SCAN", "program": "dft", "energy_above_hull_meV_per_atom": 36, "magnetic_order": "none"}, "notes_on_the_results": {"notes": ["By Löwdin's projections in the DFT code, Au1's d orbitals hold 9.59 electrons, and dxy + dx²−y² − (dxz + dyz)/2 − dz² is 0.00, with z along the axis of Vzz; Au2's d orbitals hold 9.59 electrons, and dxy + dx²−y² − (dxz + dyz)/2 − dz² is +0.01, with z along the axis of Vzz. These counts move charge from anions to cations, so they compare only between sites with like neighbours, and to about 0.03 electron. A positive imbalance makes Vzz more positive, but uneven p orbitals, which aren't counted, often outweigh it.", "The gradient at Au1 and Au2 is less sure than the known error says. Those of linear gold(I) were 11 to 38% too small, and those of square-planar gold(III) up to 1.9 mm/s off, most of all where the measured one is near zero.", "Where the asymmetry is near 1, Vzz's sign and axis say little."]}, "run_times": {"this_property": ["r²SCAN single point with electric field gradients (15 atoms, 9×9×9 k-mesh): 94 s on 4 vCPUs (Intel Xeon).", "r²SCAN single point with electric field gradients on a coarser k-mesh as a check (15 atoms, 7×7×7 k-mesh): 29 s on 4 vCPUs (Intel Xeon).", "r²SCAN single point (15 atoms, 7×7×7 k-mesh): 14 s on 16 vCPUs (AMD EPYC).", "Together these used 12 vCPU-minutes."]}}